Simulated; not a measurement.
{"series": "On fluorinated bixbyite Y₂O₃(111), with 3.1 F per nm², a reagent hands one Cl to one Y atom, and leaves with one of the surface's halogen atoms", "what_changes": "the reagent", "about": "These values are gathered from the members' own records, and the series may have further members that aren't given here. A pair of members is compared in the methods that have both. The methods disagree on it if two put it in opposite orders, each by more than any stated margin, and it's otherwise too close to tell if one is within that margin. Signs are counted likewise. A percentage is null where the mean size is within the margin. Agreement between methods doesn't show that they're right.", "quantities": [{"quantity": "the barrier from the lowest earlier minimum on the surface to the saddle, in eV", "methods_and_checks": ["A model of a step in thermal atomic layer etching. Materials and reagents are varied systematically, so this pair needn't be a known or workable etch. A star marks what is bound to the surface. Each gas is the one written molecule, though some would condense or form dimers, as those of Al and Ga do strongly. Plane-wave PAW DFT on slabs in the DFT code, with no zero-point terms. A learned potential proposed the structures, r²SCAN+rVV10 converged them, and any other method is a single point on those. This sort missed our check against the temperatures at which chlorosilanes begin to exchange Cl for F on fluoride powders, which tests only an order. Over 14 cases, the path's highest point over the free reagent in r²SCAN+rVV10 put 16 of 22 like pairs (73%) in the measured order, where the mark was 75% and chance gives 50%. No other reagent or sort of surface was tested. Si(CH₃)₄, which doesn't react, lay above SiCl₄ on 5 of the 5 fluorides that have both values, where the mark was 5 of 6. No single step's measured barrier was found. RPBE has no dispersion term, so can put a state that dispersion binds, as it does a large adsorbed molecule, far too high. The methods' agreement is therefore also counted without it. A search with twice the effort and another seed led DFT to a highest saddle or a product over 0.1 eV lower in 8 of 28 repeated cases (by up to 1.19 eV), and to another sort of outcome in 3. On bare oxides alone, it found a lower one in 4 of 7. "], "members": [{"member": "BCl₃", "note": "F* + BCl₃ → Cl* + BFCl₂. B goes to a bridging F of the same Y atom. The B–F bond forms before the path's start. Any barrier on the way into that adduct is unknown. No path was converged up to one of its minima, so a higher saddle may lie there. Its own record lists a doubt. It counts from the gas bound at another site.", "r²SCAN+rVV10": 2.58, "HSE06-D3(BJ)": 2.65, "rev-vdW-DF2": 2.46, "RPBE": 2.26, "ωB97M-V": 2.74}, {"member": "HCl", "note": "F* + HCl → Cl* + HF. H goes to a bridging F that isn't bonded to that Y atom. Once the gas had left, the ligand moved to another atom. No saddle was found on its path, and the barrier is unknown."}, {"member": "SiCl₂(CH₃)₂", "note": "F* + SiCl₂(CH₃)₂ → Cl* + SiFCl(CH₃)₂. Si goes to a bridging F of the same Y atom. Its own record lists a doubt. It counts from the gas bound at another site. ", "r²SCAN+rVV10": 1.12, "HSE06-D3(BJ)": 1.2, "rev-vdW-DF2": 1.16, "RPBE": 1.5, "ωB97M-V": 1.17}, {"member": "SiHCl(CH₃)₂", "note": "F* + SiHCl(CH₃)₂ → Cl* + SiHF(CH₃)₂. Si goes to a bridging F of the same Y atom. Its own record lists a doubt. It counts from the gas bound at another site. ", "r²SCAN+rVV10": 1.21, "HSE06-D3(BJ)": 1.29, "rev-vdW-DF2": 1.25, "RPBE": 1.44, "ωB97M-V": 1.27}, {"member": "TiCl₄", "note": "F* + TiCl₄ → Cl* + TiFCl₃. Ti goes to a bridging F that isn't bonded to that Y atom. In r²SCAN+rVV10 this path's own products lie 0.9 eV above the saddle. Once the gas had left, the ligand moved to another atom. Only a part of the step has a saddle."}], "agreement": {"margin": 0.03, "all methods but RPBE": {"on_each_member's_sign": {"agree": 3, "disagree": 0}, "on_each_pair's_order": {"agree": 3, "disagree": 0}}, "all methods": {"on_each_member's_sign": {"agree": 3, "disagree": 0}, "on_each_pair's_order": {"agree": 2, "disagree": 1}}, "HSE06-D3(BJ) against r²SCAN+rVV10": {"on_each_member's_sign": {"agree": 3, "disagree": 0}, "on_each_pair's_order": {"agree": 3, "disagree": 0}, "mean_difference": 0.0767, "mean_absolute_difference_as_percent_of_the_mean_size": 4.7, "mean_absolute_difference_in_changes_between_members_as_percent_of_their_mean_size": 0.7}, "rev-vdW-DF2 against r²SCAN+rVV10": {"on_each_member's_sign": {"agree": 3, "disagree": 0}, "on_each_pair's_order": {"agree": 3, "disagree": 0}, "mean_difference": -0.0133, "mean_absolute_difference_as_percent_of_the_mean_size": 4.1, "mean_absolute_difference_in_changes_between_members_as_percent_of_their_mean_size": 11.0}, "ωB97M-V against r²SCAN+rVV10": {"on_each_member's_sign": {"agree": 3, "disagree": 0}, "on_each_pair's_order": {"agree": 3, "disagree": 0}, "mean_difference": 0.09, "mean_absolute_difference_as_percent_of_the_mean_size": 5.5, "mean_absolute_difference_in_changes_between_members_as_percent_of_their_mean_size": 7.5}, "RPBE against r²SCAN+rVV10": {"on_each_member's_sign": {"agree": 3, "disagree": 0}, "on_each_pair's_order": {"agree": 2, "disagree": 1}, "mean_difference": 0.0967, "mean_absolute_difference_as_percent_of_the_mean_size": 18.9, "mean_absolute_difference_in_changes_between_members_as_percent_of_their_mean_size": 47.9}}}, {"quantity": "the largest rise on the whole way from the reactants to the products, any desorption included, in eV", "methods_and_checks": ["A model of a step in thermal atomic layer etching. Materials and reagents are varied systematically, so this pair needn't be a known or workable etch. A star marks what is bound to the surface. Each gas is the one written molecule, though some would condense or form dimers, as those of Al and Ga do strongly. Plane-wave PAW DFT on slabs in the DFT code, with no zero-point terms. A learned potential proposed the structures, r²SCAN+rVV10 converged them, and any other method is a single point on those. This sort missed our check against the temperatures at which chlorosilanes begin to exchange Cl for F on fluoride powders, which tests only an order. Over 14 cases, the path's highest point over the free reagent in r²SCAN+rVV10 put 16 of 22 like pairs (73%) in the measured order, where the mark was 75% and chance gives 50%. No other reagent or sort of surface was tested. Si(CH₃)₄, which doesn't react, lay above SiCl₄ on 5 of the 5 fluorides that have both values, where the mark was 5 of 6. No single step's measured barrier was found. RPBE has no dispersion term, so can put a state that dispersion binds, as it does a large adsorbed molecule, far too high. The methods' agreement is therefore also counted without it. A search with twice the effort and another seed led DFT to a highest saddle or a product over 0.1 eV lower in 8 of 28 repeated cases (by up to 1.19 eV), and to another sort of outcome in 3. On bare oxides alone, it found a lower one in 4 of 7. "], "members": [{"member": "BCl₃", "note": "F* + BCl₃ → Cl* + BFCl₂. B goes to a bridging F of the same Y atom. The B–F bond forms before the path's start. Any barrier on the way into that adduct is unknown. No path was converged up to one of its minima, so a higher saddle may lie there. In r²SCAN+rVV10 it is the leaving molecule's desorption (with any later settling of the surface), after the exchange, from the most strongly bound state that a separate search found, into which no path was calculated. Along the path alone it's 2.58 eV. Its own record lists a doubt.", "r²SCAN+rVV10": 2.75, "HSE06-D3(BJ)": 2.83, "rev-vdW-DF2": 2.46, "RPBE": 2.26, "ωB97M-V": 2.81}, {"member": "HCl", "note": "F* + HCl → Cl* + HF. H goes to a bridging F that isn't bonded to that Y atom. Once the gas had left, the ligand moved to another atom. No saddle was found on its path, and the barrier is unknown."}, {"member": "SiCl₂(CH₃)₂", "note": "F* + SiCl₂(CH₃)₂ → Cl* + SiFCl(CH₃)₂. Si goes to a bridging F of the same Y atom. Its own record lists a doubt. It counts from the gas bound at another site. ", "r²SCAN+rVV10": 1.12, "HSE06-D3(BJ)": 1.2, "rev-vdW-DF2": 1.16, "RPBE": 1.5, "ωB97M-V": 1.17}, {"member": "SiHCl(CH₃)₂", "note": "F* + SiHCl(CH₃)₂ → Cl* + SiHF(CH₃)₂. Si goes to a bridging F of the same Y atom. Its own record lists a doubt. It counts from the gas bound at another site. ", "r²SCAN+rVV10": 1.21, "HSE06-D3(BJ)": 1.29, "rev-vdW-DF2": 1.25, "RPBE": 1.44, "ωB97M-V": 1.27}, {"member": "TiCl₄", "note": "No reliable value was found."}], "agreement": {"margin": 0.03, "all methods but RPBE": {"on_each_member's_sign": {"agree": 3, "disagree": 0}, "on_each_pair's_order": {"agree": 3, "disagree": 0}}, "all methods": {"on_each_member's_sign": {"agree": 3, "disagree": 0}, "on_each_pair's_order": {"agree": 2, "disagree": 1}}, "HSE06-D3(BJ) against r²SCAN+rVV10": {"on_each_member's_sign": {"agree": 3, "disagree": 0}, "on_each_pair's_order": {"agree": 3, "disagree": 0}, "mean_difference": 0.08, "mean_absolute_difference_as_percent_of_the_mean_size": 4.7, "mean_absolute_difference_in_changes_between_members_as_percent_of_their_mean_size": 0.0}, "rev-vdW-DF2 against r²SCAN+rVV10": {"on_each_member's_sign": {"agree": 3, "disagree": 0}, "on_each_pair's_order": {"agree": 3, "disagree": 0}, "mean_difference": -0.07, "mean_absolute_difference_as_percent_of_the_mean_size": 7.3, "mean_absolute_difference_in_changes_between_members_as_percent_of_their_mean_size": 20.2}, "ωB97M-V against r²SCAN+rVV10": {"on_each_member's_sign": {"agree": 3, "disagree": 0}, "on_each_pair's_order": {"agree": 3, "disagree": 0}, "mean_difference": 0.0567, "mean_absolute_difference_as_percent_of_the_mean_size": 3.3, "mean_absolute_difference_in_changes_between_members_as_percent_of_their_mean_size": 0.6}, "RPBE against r²SCAN+rVV10": {"on_each_member's_sign": {"agree": 3, "disagree": 0}, "on_each_pair's_order": {"agree": 2, "disagree": 1}, "mean_difference": 0.04, "mean_absolute_difference_as_percent_of_the_mean_size": 21.7, "mean_absolute_difference_in_changes_between_members_as_percent_of_their_mean_size": 53.4}}}, {"quantity": "the saddle's energy from the gas, in eV", "methods_and_checks": ["A model of a step in thermal atomic layer etching. Materials and reagents are varied systematically, so this pair needn't be a known or workable etch. A star marks what is bound to the surface. Each gas is the one written molecule, though some would condense or form dimers, as those of Al and Ga do strongly. Plane-wave PAW DFT on slabs in the DFT code, with no zero-point terms. A learned potential proposed the structures, r²SCAN+rVV10 converged them, and any other method is a single point on those. This sort missed our check against the temperatures at which chlorosilanes begin to exchange Cl for F on fluoride powders, which tests only an order. Over 14 cases, the path's highest point over the free reagent in r²SCAN+rVV10 put 16 of 22 like pairs (73%) in the measured order, where the mark was 75% and chance gives 50%. No other reagent or sort of surface was tested. Si(CH₃)₄, which doesn't react, lay above SiCl₄ on 5 of the 5 fluorides that have both values, where the mark was 5 of 6. No single step's measured barrier was found. RPBE has no dispersion term, so can put a state that dispersion binds, as it does a large adsorbed molecule, far too high. The methods' agreement is therefore also counted without it. A search with twice the effort and another seed led DFT to a highest saddle or a product over 0.1 eV lower in 8 of 28 repeated cases (by up to 1.19 eV), and to another sort of outcome in 3. On bare oxides alone, it found a lower one in 4 of 7. "], "members": [{"member": "BCl₃", "note": "F* + BCl₃ → Cl* + BFCl₂. B goes to a bridging F of the same Y atom. The B–F bond forms before the path's start. Any barrier on the way into that adduct is unknown. No path was converged up to one of its minima, so a higher saddle may lie there. Its own record lists a doubt.", "r²SCAN+rVV10": -0.48, "HSE06-D3(BJ)": -0.6, "rev-vdW-DF2": -0.23, "RPBE": 0.68, "ωB97M-V": -0.41}, {"member": "HCl", "note": "F* + HCl → Cl* + HF. H goes to a bridging F that isn't bonded to that Y atom. Once the gas had left, the ligand moved to another atom. No saddle was found on its path, and the barrier is unknown."}, {"member": "SiCl₂(CH₃)₂", "note": "F* + SiCl₂(CH₃)₂ → Cl* + SiFCl(CH₃)₂. Si goes to a bridging F of the same Y atom. Its own record lists a doubt.", "r²SCAN+rVV10": 0.29, "HSE06-D3(BJ)": 0.14, "rev-vdW-DF2": 0.43, "RPBE": 1.51, "ωB97M-V": 0.32}, {"member": "SiHCl(CH₃)₂", "note": "F* + SiHCl(CH₃)₂ → Cl* + SiHF(CH₃)₂. Si goes to a bridging F of the same Y atom. Its own record lists a doubt.", "r²SCAN+rVV10": 0.35, "HSE06-D3(BJ)": 0.23, "rev-vdW-DF2": 0.47, "RPBE": 1.38, "ωB97M-V": 0.37}, {"member": "TiCl₄", "note": "F* + TiCl₄ → Cl* + TiFCl₃. Ti goes to a bridging F that isn't bonded to that Y atom. In r²SCAN+rVV10 this path's own products lie 0.9 eV above the saddle. Once the gas had left, the ligand moved to another atom. Only a part of the step has a saddle."}], "agreement": {"margin": 0.03, "all methods but RPBE": {"on_each_member's_sign": {"agree": 3, "disagree": 0}, "on_each_pair's_order": {"agree": 3, "disagree": 0}}, "all methods": {"on_each_member's_sign": {"agree": 2, "disagree": 1}, "on_each_pair's_order": {"agree": 2, "disagree": 1}}, "HSE06-D3(BJ) against r²SCAN+rVV10": {"on_each_member's_sign": {"agree": 3, "disagree": 0}, "on_each_pair's_order": {"agree": 3, "disagree": 0}, "mean_difference": -0.13, "mean_absolute_difference_as_percent_of_the_mean_size": 34.8, "mean_absolute_difference_in_changes_between_members_as_percent_of_their_mean_size": 3.6}, "rev-vdW-DF2 against r²SCAN+rVV10": {"on_each_member's_sign": {"agree": 3, "disagree": 0}, "on_each_pair's_order": {"agree": 3, "disagree": 0}, "mean_difference": 0.17, "mean_absolute_difference_as_percent_of_the_mean_size": 45.5, "mean_absolute_difference_in_changes_between_members_as_percent_of_their_mean_size": 15.7}, "ωB97M-V against r²SCAN+rVV10": {"on_each_member's_sign": {"agree": 3, "disagree": 0}, "on_each_pair's_order": {"agree": 3, "disagree": 0}, "mean_difference": 0.04, "mean_absolute_difference_as_percent_of_the_mean_size": 10.7, "mean_absolute_difference_in_changes_between_members_as_percent_of_their_mean_size": 6.0}, "RPBE against r²SCAN+rVV10": {"on_each_member's_sign": {"agree": 2, "disagree": 1}, "on_each_pair's_order": {"agree": 2, "disagree": 1}, "mean_difference": 1.14, "mean_absolute_difference_as_percent_of_the_mean_size": 304.5, "mean_absolute_difference_in_changes_between_members_as_percent_of_their_mean_size": 22.9}}}, {"quantity": "the adsorption energy, in eV", "methods_and_checks": ["A model of a step in thermal atomic layer etching. Materials and reagents are varied systematically, so this pair needn't be a known or workable etch. A star marks what is bound to the surface. Each gas is the one written molecule, though some would condense or form dimers, as those of Al and Ga do strongly. Plane-wave PAW DFT on slabs in the DFT code, with no zero-point terms. A learned potential proposed the structures, r²SCAN+rVV10 converged them, and any other method is a single point on those. This sort missed our check against the temperatures at which chlorosilanes begin to exchange Cl for F on fluoride powders, which tests only an order. Over 14 cases, the path's highest point over the free reagent in r²SCAN+rVV10 put 16 of 22 like pairs (73%) in the measured order, where the mark was 75% and chance gives 50%. No other reagent or sort of surface was tested. Si(CH₃)₄, which doesn't react, lay above SiCl₄ on 5 of the 5 fluorides that have both values, where the mark was 5 of 6. No single step's measured barrier was found. RPBE has no dispersion term, so can put a state that dispersion binds, as it does a large adsorbed molecule, far too high. The methods' agreement is therefore also counted without it. A search with twice the effort and another seed led DFT to a highest saddle or a product over 0.1 eV lower in 8 of 28 repeated cases (by up to 1.19 eV), and to another sort of outcome in 3. On bare oxides alone, it found a lower one in 4 of 7. "], "members": [{"member": "BCl₃", "note": "F* + BCl₃ → Cl* + BFCl₂. The gas is bound as an adduct, by its B to the surface's O. Its own record lists a doubt.", "r²SCAN+rVV10": -3.06, "HSE06-D3(BJ)": -3.24, "rev-vdW-DF2": -2.69, "RPBE": -1.58, "ωB97M-V": -3.14}, {"member": "SiCl₂(CH₃)₂", "note": "F* + SiCl₂(CH₃)₂ → Cl* + SiFCl(CH₃)₂. Its own record lists a doubt. ", "r²SCAN+rVV10": -0.83, "HSE06-D3(BJ)": -1.06, "rev-vdW-DF2": -0.73, "RPBE": 0.02, "ωB97M-V": -0.86}, {"member": "SiHCl(CH₃)₂", "note": "F* + SiHCl(CH₃)₂ → Cl* + SiHF(CH₃)₂. Its own record lists a doubt. ", "r²SCAN+rVV10": -0.86, "HSE06-D3(BJ)": -1.06, "rev-vdW-DF2": -0.77, "RPBE": -0.06, "ωB97M-V": -0.89}, {"member": "TiCl₄", "note": "No reliable value was found."}], "agreement": {"margin": 0.03, "all methods but RPBE": {"on_each_member's_sign": {"agree": 3, "disagree": 0}, "on_each_pair's_order": {"agree": 2, "disagree": 0, "too_close_to_tell": 1}}, "all methods": {"on_each_member's_sign": {"agree": 2, "disagree": 0, "too_close_to_tell": 1}, "on_each_pair's_order": {"agree": 2, "disagree": 0, "too_close_to_tell": 1}}, "HSE06-D3(BJ) against r²SCAN+rVV10": {"on_each_member's_sign": {"agree": 3, "disagree": 0}, "on_each_pair's_order": {"agree": 2, "disagree": 0, "too_close_to_tell": 1}, "mean_difference": -0.203, "mean_absolute_difference_as_percent_of_the_mean_size": 12.8, "mean_absolute_difference_in_changes_between_members_as_percent_of_their_mean_size": 2.2}, "rev-vdW-DF2 against r²SCAN+rVV10": {"on_each_member's_sign": {"agree": 3, "disagree": 0}, "on_each_pair's_order": {"agree": 2, "disagree": 0, "too_close_to_tell": 1}, "mean_difference": 0.187, "mean_absolute_difference_as_percent_of_the_mean_size": 11.8, "mean_absolute_difference_in_changes_between_members_as_percent_of_their_mean_size": 12.6}, "ωB97M-V against r²SCAN+rVV10": {"on_each_member's_sign": {"agree": 3, "disagree": 0}, "on_each_pair's_order": {"agree": 2, "disagree": 0, "too_close_to_tell": 1}, "mean_difference": -0.0467, "mean_absolute_difference_as_percent_of_the_mean_size": 2.9, "mean_absolute_difference_in_changes_between_members_as_percent_of_their_mean_size": 2.2}, "RPBE against r²SCAN+rVV10": {"on_each_member's_sign": {"agree": 2, "disagree": 0, "too_close_to_tell": 1}, "on_each_pair's_order": {"agree": 2, "disagree": 0, "too_close_to_tell": 1}, "mean_difference": 1.04, "mean_absolute_difference_as_percent_of_the_mean_size": 65.9, "mean_absolute_difference_in_changes_between_members_as_percent_of_their_mean_size": 30.5}}}, {"quantity": "the reaction energy, in eV", "methods_and_checks": ["A model of a step in thermal atomic layer etching. Materials and reagents are varied systematically, so this pair needn't be a known or workable etch. A star marks what is bound to the surface. Each gas is the one written molecule, though some would condense or form dimers, as those of Al and Ga do strongly. Plane-wave PAW DFT on slabs in the DFT code, with no zero-point terms. A learned potential proposed the structures, r²SCAN+rVV10 converged them, and any other method is a single point on those. This sort missed our check against the temperatures at which chlorosilanes begin to exchange Cl for F on fluoride powders, which tests only an order. Over 14 cases, the path's highest point over the free reagent in r²SCAN+rVV10 put 16 of 22 like pairs (73%) in the measured order, where the mark was 75% and chance gives 50%. No other reagent or sort of surface was tested. Si(CH₃)₄, which doesn't react, lay above SiCl₄ on 5 of the 5 fluorides that have both values, where the mark was 5 of 6. No single step's measured barrier was found. RPBE has no dispersion term, so can put a state that dispersion binds, as it does a large adsorbed molecule, far too high. The methods' agreement is therefore also counted without it. A search with twice the effort and another seed led DFT to a highest saddle or a product over 0.1 eV lower in 8 of 28 repeated cases (by up to 1.19 eV), and to another sort of outcome in 3. On bare oxides alone, it found a lower one in 4 of 7. "], "members": [{"member": "BCl₃", "note": "No reliable value was found."}, {"member": "HCl", "note": "F* + HCl → Cl* + HF. Once the gas had left, the ligand moved to another atom. A first search with the ligand held on the reacting atom put it 0.4 eV higher in r²SCAN+rVV10. Its own record lists a doubt.", "r²SCAN+rVV10": -0.4, "HSE06-D3(BJ)": -0.58, "rev-vdW-DF2": -0.33, "RPBE": -0.19, "ωB97M-V": -0.44}, {"member": "SiCl₂(CH₃)₂", "note": "No reliable value was found."}, {"member": "SiHCl(CH₃)₂", "note": "No reliable value was found."}, {"member": "TiCl₄", "note": "F* + TiCl₄ → Cl* + TiFCl₃. Once the gas had left, the ligand moved to another atom. A first search with the ligand held on the reacting atom put it 0.4 eV higher in r²SCAN+rVV10. Its own record lists a doubt.", "r²SCAN+rVV10": -0.62, "HSE06-D3(BJ)": -0.72, "rev-vdW-DF2": -0.54, "RPBE": -0.44, "ωB97M-V": -0.68}], "agreement": {"margin": 0.03, "all methods but RPBE": {"on_each_member's_sign": {"agree": 2, "disagree": 0}, "on_each_pair's_order": {"agree": 1, "disagree": 0}}, "all methods": {"on_each_member's_sign": {"agree": 2, "disagree": 0}, "on_each_pair's_order": {"agree": 1, "disagree": 0}}, "HSE06-D3(BJ) against r²SCAN+rVV10": {"on_each_member's_sign": {"agree": 2, "disagree": 0}, "on_each_pair's_order": {"agree": 1, "disagree": 0}, "mean_difference": -0.14, "mean_absolute_difference_as_percent_of_the_mean_size": 27.5, "mean_absolute_difference_in_changes_between_members_as_percent_of_their_mean_size": 36.4}, "rev-vdW-DF2 against r²SCAN+rVV10": {"on_each_member's_sign": {"agree": 2, "disagree": 0}, "on_each_pair's_order": {"agree": 1, "disagree": 0}, "mean_difference": 0.075, "mean_absolute_difference_as_percent_of_the_mean_size": 14.7, "mean_absolute_difference_in_changes_between_members_as_percent_of_their_mean_size": 4.5}, "ωB97M-V against r²SCAN+rVV10": {"on_each_member's_sign": {"agree": 2, "disagree": 0}, "on_each_pair's_order": {"agree": 1, "disagree": 0}, "mean_difference": -0.05, "mean_absolute_difference_as_percent_of_the_mean_size": 9.8, "mean_absolute_difference_in_changes_between_members_as_percent_of_their_mean_size": 9.1}, "RPBE against r²SCAN+rVV10": {"on_each_member's_sign": {"agree": 2, "disagree": 0}, "on_each_pair's_order": {"agree": 1, "disagree": 0}, "mean_difference": 0.195, "mean_absolute_difference_as_percent_of_the_mean_size": 38.2, "mean_absolute_difference_in_changes_between_members_as_percent_of_their_mean_size": 13.6}}}]}